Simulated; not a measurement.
{"formula": "Ba3PtSe2", "space_group": "Immm", "property": "orbital make-up of the electronic states", "method": {"name": "r²SCAN+rVV10, with Löwdin's projections of the states", "program": "our DFT code", "known_error": "In our tests on 61 crystals, our DFT code and VASP agreed within 0.05 eV on a centre and 1 point on a share nine times in ten, but another choice of orbitals often changes a share by 10 to 60% of itself, and typically moves a centre by 0.1 eV, or by 0.3 for an early metal's d and 0.7 for a metal's p."}, "notes": ["Our DFT code projects the states on free atoms' orbitals, made orthogonal by Löwdin's method, and our own script averages over energy, so counts and shares are approximate.", "A shell's centre is the mean energy of the middle 80% of its filled states, over all its element's atoms, and its marks are the means around their 10% and 90% points. Its count includes its share of the bonds, so a formally empty shell has one too.", "Energies are from the valence-band top, and states are counted down to −12 eV, or −17 for Ba 5p and Se 4p. A shell may have gaps between its marks, so its centre is a mean and needn't be a level. Weight in a distant band can pull a mark far out, and the centre too.", "The shares of the highest filled and the lowest empty state are means over any states that are degenerate with them. Those within 0.3 eV can differ, since a flatter band nearby can outweigh that state.", "The rest of the states lies in shells that aren't named, such as most elements' outer s, or in no orbital, as between the atoms. Most metals' empty p shells aren't projected on, so their neighbours' counts and shares take in part of that weight.", "The empty d shell of Ba is projected on for the shares, and not for the counts.", "The d shell of Ba is wide enough to take in part of the neighbours' states, so its weight in the filled states can be too high.", "These states are calculated without spin–orbit coupling, which would split Ba 5p, Pt 5d and Se 4p.", "The remaining notes are on the crystal's structure and ground state.", "The gap in r²SCAN+rVV10 is typically 20 to 30% too narrow, by our tests.", "With spin–orbit coupling a gap in r²SCAN+rVV10 is usually too narrow, so it needn't be nearer the real one than the gap without."], "structure": {"cell": {"a": 4.607, "b": 6.529, "c": 13.842}, "sites": [["Ba", "2a", 0, 0, 0], ["Ba", "4i", 0, 0, 0.3384], ["Pt", "2d", 0.5, 0, 0.5], ["Se", "4j", 0.5, 0, 0.1685]], "relaxed_in": "r²SCAN+rVV10", "starting_structure": "a calculated one from the Alexandria database"}, "values": {"filled_shells": {"Ba 5p": {"electrons_per_atom": 6.0, "centre_eV": -11.83, "lower_mark_eV": -12.3, "upper_mark_eV": -11.1}, "Pt 5d": {"electrons_per_atom": 9.7, "centre_eV": -0.56, "lower_mark_eV": -0.9, "upper_mark_eV": -0.2}, "Se 4p": {"electrons_per_atom": 5.4, "centre_eV": -0.82, "lower_mark_eV": -1.5, "upper_mark_eV": -0.2}}, "shares_within_0.3_eV_of_the_valence_band_top_percent": {"Se 4p": 44, "Pt 5d": 40, "Ba 5d": 5, "the rest": 11}, "shares_within_0.3_eV_of_the_conduction_band_bottom_percent": {"Ba 5d": 69, "Se 4p": 4, "Pt 5d": 1, "the rest": 26}, "shares_of_the_highest_filled_state_percent": {"Se 4p": 49, "Pt 5d": 12, "Ba 5d": 3, "the rest": 36}, "shares_of_the_lowest_empty_state_percent": {"Ba 5d": 76, "Se 4p": 3, "the rest": 21}}, "ground_state": {"method": "r²SCAN+rVV10", "program": "our DFT code", "energy_above_hull_meV_per_atom": 68, "magnetic_order": "none"}, "notes_on_the_results": {"notes": ["The highest energy at which Ba 5p holds most of the states is −11.61 eV, and the next band begins 0.80 eV above that."]}, "run_times": {"this_property": ["Our DFT code, r²SCAN+rVV10 single point with density of states, 2 runs (6 atoms, 6×6×6 k-mesh, 13×13×13 k-mesh for the density of states): 21 to 28 s each on 16 vCPUs (AMD EPYC).", "Of these, the runs added for the analysis of the shells (methods run: r²SCAN+rVV10) used 5.6 vCPU-minutes.", "Of these, the runs added for the analysis of the band edges (methods run: r²SCAN+rVV10) used 7.5 vCPU-minutes.", "A calculation may also rest on runs that weren't added for it."]}}